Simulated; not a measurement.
{"material": "amorphous SiO₂/largely crystalline HfO₂ with an oxide layer of 75% Sn and 25% Ge", "family": "dipole layers between amorphous silica and largely crystalline hafnia", "design": {"dopant": "Sn", "codopant": "Ge", "share": 25}, "added_cations_1e14_per_cm2": {"Ge": 1.81, "Sn": 5.44}, "method": "Learned potentials made this structure. NEP89 quenched the two films, and PET-MAD relaxed them, and then, with every mass set to 25 u, melted the middle of the stack at 5000 K, held it at 3200 K for 4.5 ps, cooled it to 1400 K in 9 ps and then to 100 K, and relaxed it. r²SCAN at 500 eV (PAW, Γ point, dipole correction) then relaxed it for up to 12 steps, towards 0.12 eV/Å. Atoms tagged 0 stayed where the potentials put them, and those tagged 2 moved as one body. The undoped stacks' and crystalline oxides' values were calculated beforehand in the DFT code, with the same PAW files. A threshold shift is the vacuum step of a blank, which is the same stack with a layer of HfO₂, less this stack's.", "check_against_measurements": "This method missed its check: for six elements, differences between mean shifts were 0.32 V off, where 0.25 was allowed and predicting no change gives 0.44. That supports a large change's direction, and not its size. The other quantities are unchecked. No measured shift was compared for Ge. No measured shift was compared for Sn.", "limits": "There is no silicon channel, gate metal or fixed charge, and the layer was put at the interface by hand. The potentials have no explicit long-range electrostatics. PET-MAD's energies favour large dipoles more than r²SCAN's do, so it probably exaggerates differences between layers. The slab's free faces can set its gap. The melt's height is fixed by an assumed volume for each oxide, which the added thickness mostly repeats.", "note": "This is one small glass. Its step scatters from glass to glass by 0.6 to 1.2 V, depending on the layer, so only the mean of many is a prediction. A state's shares are as the DFT code divides it among the atoms, and another division would give other shares.", "zero_of_the_shifts": "The blank only adds HfO₂ to HfO₂, which should shift nothing, yet its vacuum step lies 0.26 ± 0.05 V from that of the stack with no layer, for an unknown cause. So the zero of these shifts is unsure by about that much, and those from the blank were mostly more negative than the measured ones.", "threshold_shift_of_all_cells_V": {"mean": 0.03, "standard_error": 0.074, "cells": 123, "mean_from_the_stack_with_no_layer": 0.295}, "r2SCAN": {"vacuum_step_hafnia_less_silica_eV": -1.748, "slab_gap_eV": 3.125, "highest_filled_state_shares": {"Si": 0.01, "O": 0.96, "Hf": 0.01, "Sn": 0.02, "Ge": 0.0}, "lowest_empty_state_shares": {"Si": 0.01, "O": 0.57, "Hf": 0.12, "Sn": 0.27, "Ge": 0.02}, "threshold_shift_V": 0.147, "largest_force_left_eV_per_angstrom": 0.081, "dopants": {"Ge": {"effective_coordination_number": 4.79, "oxygen_bond_angstrom": 1.833, "share_of_its_oxygens_on_Si": 0.1, "share_of_its_oxygens_on_Hf": 0.7}, "Sn": {"effective_coordination_number": 5.41, "oxygen_bond_angstrom": 2.054, "share_of_its_oxygens_on_Si": 0.14, "share_of_its_oxygens_on_Hf": 0.83}}, "Si_O_Si_bridges": 44, "oxygens_on_one_Si": 8, "O_O_bonds": 0}, "structure_from_the_learned_potentials": {"cell_angstrom": [10.5, 10.5, 29.0], "elements": "Si Si Si Si O Si O O O O O O O O Si O Si O O O O Si Si O Si O Si Si O Si O Si O O Si O O Si Si O Si O O O Si O Si O O O O O O O O Si O O O Si O O O O O O Si O O O Si O O O O Hf Hf Hf O O Hf O Hf O Hf O O Hf O O Hf Hf O O Hf Hf O O Hf Hf O O O O Hf O O Hf O Hf O O Hf O O O O O O O Hf O O O O Hf Hf O O O O O Hf Hf O O O O O O O O Hf Hf Sn O O Sn O O Sn Sn O O O O O O O O O O Sn O Ge Ge O Sn", "tags": "101101010100101010011001100100000010100100011100110111110010110101011110122222222111122111122121111111221112212121212212111211212211122212122222111111111111111111111111", "positions_angstrom": [[7.938, 4.209, 15.421], [0.029, 0.477, 6.067], [5.518, 1.11, 10.866], [1.37, 1.063, 9.705], [0.359, 4.674, 5.428], [9.603, 2.675, 10.813], [9.82, 3.483, 7.45], [9.212, 1.279, 11.535], [0.684, 6.24, 7.637], [3.554, 9.361, 12.489], [0.181, 1.954, 5.415], [3.672, 9.9, 7.719], [10.098, 7.678, 9.803], [10.15, 7.222, 5.439], [4.795, 3.792, 9.383], [7.643, 7.976, 5.517], [10.27, 6.264, 8.969], [6.54, 6.491, 7.315], [8.519, 3.264, 5.147], [4.968, 10.492, 9.835], [10.109, 6.559, 12.15], [5.299, 6.483, 8.326], [2.772, 0.63, 7.118], [1.738, 4.569, 15.086], [8.373, 10.451, 11.115], [7.267, 3.893, 7.369], [9.726, 9.904, 8.588], [3.35, 4.888, 11.834], [4.418, 3.445, 7.818], [9.18, 8.419, 5.943], [9.658, 9.838, 5.267], [4.358, 3.107, 6.248], [4.987, 6.878, 5.236], [2.139, 1.494, 8.346], [0.304, 5.165, 11.624], [1.559, 10.446, 6.275], [8.124, 3.273, 16.795], [0.732, 6.16, 6.007], [6.57, 6.749, 5.726], [5.218, 7.982, 8.949], [3.713, 6.039, 5.899], [9.44, 8.628, 7.562], [3.912, 6.239, 7.503], [5.626, 2.524, 10.017], [4.244, 9.264, 9.098], [1.088, 8.708, 11.812], [8.556, 4.02, 8.324], [9.779, 0.637, 7.511], [4.617, 1.418, 12.139], [0.369, 3.037, 16.992], [2.232, 6.563, 5.506], [0.504, 2.35, 10.073], [5.576, 5.244, 9.342], [8.442, 10.167, 9.518], [8.511, 3.149, 9.693], [10.176, 8.017, 11.419], [7.074, 5.351, 5.076], [8.817, 5.601, 8.647], [9.825, 3.886, 11.868], [9.993, 3.36, 5.838], [0.529, 5.304, 10.021], [2.225, 0.557, 10.994], [3.708, 4.437, 5.551], [0.574, 10.146, 9.426], [3.584, 1.677, 6.159], [1.76, 4.87, 12.218], [7.146, 3.866, 5.744], [3.55, 4.156, 10.379], [2.982, 8.744, 9.973], [6.861, 0.373, 11.473], [2.428, 9.459, 11.308], [5.812, 2.971, 5.514], [3.489, 2.511, 19.274], [0.67, 6.633, 23.871], [7.673, 6.633, 23.864], [4.173, 0.014, 22.393], [5.922, 2.679, 23.494], [7.672, 0.016, 22.395], [5.922, 4.149, 22.101], [9.424, 6.678, 21.908], [9.421, 2.678, 23.501], [3.056, 2.131, 14.689], [6.288, 2.174, 16.564], [9.726, 0.456, 18.097], [7.643, 9.947, 18.289], [5.923, 6.677, 21.908], [9.423, 4.15, 22.11], [3.942, 7.597, 13.576], [4.272, 8.259, 17.027], [4.221, 5.429, 20.21], [4.394, 9.693, 18.612], [7.673, 5.264, 22.391], [7.668, 3.826, 23.921], [0.638, 5.438, 20.257], [0.673, 5.266, 22.397], [4.254, 4.06, 18.539], [4.539, 3.47, 16.575], [3.92, 7.968, 19.781], [9.833, 0.529, 15.849], [2.373, 8.512, 16.093], [0.065, 1.904, 14.674], [2.392, 5.056, 18.346], [2.419, 1.43, 21.911], [2.421, 9.402, 22.11], [9.553, 1.578, 19.84], [0.972, 2.491, 19.707], [0.737, 0.19, 20.287], [0.67, 0.016, 22.397], [5.924, 1.426, 21.911], [5.69, 6.955, 19.876], [2.418, 6.68, 21.913], [0.643, 9.591, 16.393], [4.172, 5.265, 22.392], [7.115, 8.538, 16.666], [4.174, 6.631, 23.867], [6.209, 3.298, 18.453], [9.421, 9.401, 22.105], [4.173, 3.824, 23.919], [3.893, 0.183, 20.32], [5.923, 9.398, 22.104], [7.686, 4.677, 18.262], [9.015, 3.398, 19.307], [7.629, 5.917, 20.063], [0.672, 1.384, 23.872], [1.754, 7.754, 17.936], [9.568, 6.867, 19.807], [2.422, 2.678, 23.497], [3.822, 6.455, 11.986], [7.671, 9.075, 23.921], [0.669, 9.076, 23.922], [0.747, 7.985, 20.149], [5.751, 0.754, 14.923], [2.333, 6.72, 19.669], [2.421, 7.929, 23.498], [4.173, 9.073, 23.921], [0.672, 3.826, 23.924], [6.253, 8.746, 19.213], [7.672, 1.383, 23.87], [9.147, 8.508, 18.72], [4.171, 1.382, 23.866], [2.422, 4.151, 22.108], [9.422, 1.429, 21.914], [5.922, 7.927, 23.494], [9.421, 7.927, 23.494], [3.644, 4.039, 14.845], [5.735, 0.478, 17.85], [2.409, 10.495, 18.365], [4.004, 0.696, 13.833], [6.73, 3.334, 14.825], [9.611, 5.636, 18.184], [7.002, 9.7, 15.014], [0.611, 9.396, 18.579], [7.933, 0.34, 20.095], [7.827, 0.654, 16.522], [9.408, 4.412, 14.792], [2.28, 7.348, 14.566], [8.973, 9.069, 11.77], [5.775, 5.948, 18.093], [4.539, 5.98, 15.041], [4.161, 4.084, 12.957], [5.83, 8.159, 14.364], [8.864, 9.955, 14.495], [5.808, 7.0, 16.25], [3.404, 9.724, 14.975], [2.402, 1.246, 19.899], [0.39, 3.514, 15.291], [7.415, 5.59, 16.189], [0.532, 4.15, 18.608]]}, "structure_after_r2SCAN": {"cell_angstrom": [10.5, 10.5, 29.0], "elements": "Si Si Si Si O Si O O O O O O O O Si O Si O O O O Si Si O Si O Si Si O Si O Si O O Si O O Si Si O Si O O O Si O Si O O O O O O O O Si O O O Si O O O O O O Si O O O Si O O O O Hf Hf Hf O O Hf O Hf O Hf O O Hf O O Hf Hf O O Hf Hf O O Hf Hf O O O O Hf O O Hf O Hf O O Hf O O O O O O O Hf O O O O Hf Hf O O O O O Hf Hf O O O O O O O O Hf Hf Sn O O Sn O O Sn Sn O O O O O O O O O O Sn O Ge Ge O Sn", "tags": "101101010100101010011001100100000010100100011100110111110010110101011110122222222111122111122121111111221112212121212212111211212211122212122222111111111111111111111111", "positions_angstrom": [[7.658, 4.064, 15.491], [0.029, 0.477, 6.067], [5.479, 1.093, 10.901], [1.365, 1.062, 9.704], [0.359, 4.674, 5.428], [9.578, 2.659, 10.81], [9.82, 3.483, 7.45], [9.187, 1.265, 11.53], [0.684, 6.24, 7.637], [3.473, 9.308, 12.527], [0.181, 1.954, 5.415], [3.672, 9.9, 7.719], [10.093, 7.672, 9.801], [10.15, 7.222, 5.439], [4.775, 3.784, 9.388], [7.643, 7.976, 5.517], [10.271, 6.258, 8.967], [6.54, 6.491, 7.315], [8.519, 3.264, 5.147], [4.922, 10.478, 9.868], [10.077, 6.544, 12.15], [5.299, 6.483, 8.326], [2.772, 0.63, 7.118], [1.492, 4.412, 15.092], [8.348, 10.437, 11.114], [7.267, 3.893, 7.369], [9.726, 9.904, 8.588], [3.282, 4.829, 11.846], [4.418, 3.445, 7.818], [9.18, 8.419, 5.943], [9.658, 9.838, 5.267], [4.358, 3.107, 6.248], [4.987, 6.878, 5.236], [2.139, 1.494, 8.346], [0.258, 5.144, 11.623], [1.559, 10.446, 6.275], [7.852, 3.124, 16.863], [0.732, 6.16, 6.007], [6.57, 6.749, 5.726], [5.212, 7.982, 8.954], [3.713, 6.039, 5.899], [9.44, 8.628, 7.562], [3.912, 6.239, 7.503], [5.578, 2.511, 10.054], [4.228, 9.255, 9.101], [1.051, 8.696, 11.81], [8.556, 4.02, 8.324], [9.779, 0.637, 7.511], [4.599, 1.343, 12.201], [0.123, 2.921, 17.04], [2.232, 6.563, 5.506], [0.491, 2.339, 10.087], [5.557, 5.238, 9.347], [8.441, 10.161, 9.518], [8.497, 3.138, 9.685], [10.141, 8.0, 11.415], [7.074, 5.351, 5.076], [8.817, 5.601, 8.647], [9.776, 3.87, 11.871], [9.993, 3.36, 5.838], [0.509, 5.291, 10.027], [2.212, 0.54, 11.0], [3.708, 4.437, 5.551], [0.574, 10.145, 9.423], [3.584, 1.677, 6.159], [1.696, 4.807, 12.23], [7.146, 3.866, 5.744], [3.521, 4.136, 10.384], [2.966, 8.721, 9.977], [6.838, 0.354, 11.466], [2.39, 9.437, 11.298], [5.812, 2.971, 5.514], [3.214, 2.367, 19.379], [0.385, 6.468, 23.95], [7.388, 6.467, 23.942], [3.888, -0.151, 22.472], [5.637, 2.513, 23.572], [7.387, -0.15, 22.474], [5.637, 3.984, 22.18], [9.139, 6.512, 21.987], [9.136, 2.513, 23.579], [2.84, 2.022, 14.591], [6.006, 2.029, 16.643], [9.456, 0.299, 18.175], [7.36, 9.789, 18.384], [5.638, 6.511, 21.987], [9.138, 3.984, 22.188], [3.755, 7.495, 13.622], [4.006, 8.134, 17.066], [3.948, 5.267, 20.276], [4.116, 9.535, 18.692], [7.388, 5.098, 22.469], [7.383, 3.661, 24.0], [0.355, 5.279, 20.333], [0.388, 5.1, 22.475], [3.963, 3.899, 18.601], [4.221, 3.294, 16.634], [3.648, 7.806, 19.846], [9.573, 0.41, 15.943], [2.117, 8.416, 16.117], [-0.193, 1.761, 14.747], [2.107, 4.906, 18.416], [2.134, 1.264, 21.99], [2.136, 9.237, 22.188], [9.279, 1.412, 19.926], [0.694, 2.337, 19.771], [0.463, 0.03, 20.361], [0.385, -0.149, 22.475], [5.639, 1.261, 21.989], [5.41, 6.792, 19.956], [2.133, 6.515, 21.991], [0.372, 9.459, 16.46], [3.887, 5.099, 22.471], [6.858, 8.38, 16.751], [3.889, 6.466, 23.945], [5.923, 3.154, 18.513], [9.136, 9.235, 22.183], [3.888, 3.658, 23.998], [3.606, 0.019, 20.398], [5.638, 9.233, 22.183], [7.409, 4.521, 18.331], [8.742, 3.224, 19.366], [7.346, 5.751, 20.136], [0.386, 1.218, 23.95], [1.517, 7.631, 17.997], [9.281, 6.709, 19.888], [2.137, 2.512, 23.575], [3.726, 6.403, 12.009], [7.386, 8.909, 24.0], [0.384, 8.91, 24.001], [0.476, 7.823, 20.203], [5.511, 0.595, 14.996], [2.06, 6.571, 19.73], [2.136, 7.763, 23.576], [3.888, 8.908, 23.999], [0.387, 3.661, 24.002], [5.974, 8.584, 19.292], [7.387, 1.218, 23.949], [8.872, 8.36, 18.815], [3.886, 1.216, 23.944], [2.137, 3.985, 22.186], [9.136, 1.264, 21.993], [5.637, 7.761, 23.572], [9.136, 7.762, 23.573], [3.421, 3.911, 14.852], [5.456, 0.324, 17.936], [2.132, 10.365, 18.43], [3.834, 0.574, 13.823], [6.428, 3.201, 14.914], [9.331, 5.486, 18.265], [6.766, 9.556, 15.112], [0.351, 9.24, 18.639], [7.651, 0.186, 20.174], [7.554, 0.507, 16.616], [9.13, 4.261, 14.859], [2.083, 7.252, 14.585], [8.944, 9.055, 11.773], [5.493, 5.81, 18.159], [4.3, 5.856, 15.103], [4.058, 4.032, 12.999], [5.616, 8.03, 14.442], [8.611, 9.837, 14.58], [5.543, 6.857, 16.326], [3.121, 9.665, 15.021], [2.126, 1.091, 19.981], [0.13, 3.383, 15.33], [7.143, 5.442, 16.269], [0.252, 3.994, 18.678]]}, "run_times": ["melt and quench of 2 cells with the learned potential PET-MAD, 64 runs (168 atoms): 3,478 to 8,667 s each on 4 vCPUs (AMD EPYC).", "r²SCAN relaxation, 128 runs (168 atoms): 98 to 833 s each on 16 vCPUs (AMD EPYC, Intel Xeon).", "HSE06 single point, 4 runs (168 atoms): 520 to 907 s each on 16 vCPUs (AMD EPYC, Intel Xeon)."]}